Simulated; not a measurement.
{"formula": "GaPSe4", "space_group": "P2_1/c", "property": "one free layer's structure and bands, and the energy to peel it off the crystal", "method": {"name": "r²SCAN+rVV10, with HSE06 for the gap that is marked so", "program": "dft", "known_error": "In our tests its exfoliation energies lay within the wide scatter of measurements for three crystals and 35% under the one measurement for a fourth, the gaps of 11 monolayers were on average a fifth narrower than tunnelling spectra give on a substrate (which itself narrows them), and the ionisation energies of three dichalcogenides were within 0.15 eV of the usual values on a substrate, so that with the narrow gaps their affinities came out 0.4 to 0.6 eV too large, while wide-gap BN's ionisation energy was 1.5 eV too small. Those tests were all without HSE06."}, "notes": ["The layer's values leave out spin–orbit coupling.", "The shortest contact between the crystal's layers is Se–Se.", "The layer was relaxed with about 14 Å of vacuum between its images, keeping its symmetry, and wasn't tested for distortions or unstable vibrations. Its cell is converged to about 0.3% by its stress, with any steps made between relaxations in fixed cells.", "The space group and the ground state are the bulk crystal's, as are the sizes of the errors in the later notes, though their warnings about the method hold for the layer too.", "The remaining notes are on the crystal's structure and ground state.", "The gap in r²SCAN+rVV10 is typically 20 to 30% too narrow, by our tests."], "caution": "Some of these results are doubtful; see the notes after them.", "structure": {"free_layer": {"layer_group_in_its_standard_setting": "p2_1/b11", "cell": {"a": 7.934, "b": 12.631, "gamma": 90.0}, "columns": ["element", "x", "y", "height_Å"], "atoms": [["Ga", 0.5413, 0.3293, -0.8], ["Ga", 0.9587, 0.8293, -0.8], ["Ga", 0.0413, 0.1707, 0.8], ["Ga", 0.4587, 0.6707, 0.8], ["P", 0.7419, 0.5863, -0.952], ["P", 0.7581, 0.0863, -0.952], ["P", 0.2419, 0.9137, 0.952], ["P", 0.2581, 0.4137, 0.952], ["Se", 0.5304, 0.1584, -1.845], ["Se", 0.9696, 0.6584, -1.845], ["Se", 0.7187, 0.9218, -1.676], ["Se", 0.7813, 0.4218, -1.676], ["Se", 0.5061, 0.6676, -1.584], ["Se", 0.9939, 0.1676, -1.584], ["Se", 0.2361, 0.901, -1.263], ["Se", 0.2639, 0.401, -1.263], ["Se", 0.7361, 0.599, 1.263], ["Se", 0.7639, 0.099, 1.263], ["Se", 0.0061, 0.8324, 1.584], ["Se", 0.4939, 0.3324, 1.584], ["Se", 0.2187, 0.5782, 1.676], ["Se", 0.2813, 0.0782, 1.676], ["Se", 0.0304, 0.3416, 1.845], ["Se", 0.4696, 0.8416, 1.845]], "relaxed_in": "r²SCAN+rVV10"}, "bulk_crystal": {"cell": {"a": 8.128, "b": 8.202, "c": 12.417, "beta": 129.97}, "sites": [["Ga", "4e", 0.1252, 0.0335, 0.3793], ["P", "4e", 0.1438, 0.2438, 0.644], ["Se", "4e", 0.2126, 0.7317, 0.9899], ["Se", "4e", 0.2516, 0.2232, 0.0197], ["Se", "4e", 0.2572, 0.0184, 0.7731], ["Se", "4e", 0.2896, 0.0307, 0.2727]], "relaxed_in": "r²SCAN+rVV10", "starting_structure": "a guess, made by putting other elements into another crystal's structure, and relaxing or resizing it with learned potentials"}}, "values": {"exfoliation_energy_meV_per_Å2": 16.8, "exfoliation_energy_meV_per_atom": 71, "layer_band_gap_eV": 1.86, "layer_gap_is_direct": true, "layer_valence_top_at": "Γ", "layer_conduction_bottom_at": "Γ", "layer_band_gap_hse06_eV": 2.5, "layer_ionisation_energy_eV": 5.69, "layer_electron_affinity_eV": 3.83, "layer_magnetic_order": "none", "layer_thickness_between_outermost_nuclei_Å": 3.69, "layer_strain_when_freed_percent": {"least": -3.3, "greatest": 1.7}, "layer_spacing_in_the_crystal_Å": 6.23, "shortest_contact_between_layers_Å": 3.53}, "ground_state": {"method": "r²SCAN+rVV10", "program": "dft", "energy_above_hull_meV_per_atom": 0, "magnetic_order": "none"}, "notes_on_the_results": {"notes": ["Where the edges lie is less sure than the gap, since other valleys may come close.", "In HSE06, by the DFT code, at the same positions and without spin–orbit coupling, the layer's gap is 2.50 eV, direct or nearly so. The crystal's gap in HSE06 is 2.18 eV."]}, "run_times": {"this_property": ["r²SCAN+rVV10 single point, 11 runs (24 atoms, 30 k-points): 10 to 16 s each on 16 vCPUs (AMD EPYC), summing to 2.4 min.", "r²SCAN+rVV10 single point, 2 runs (24 atoms, 6 k-points, cell with vacuum): 37 to 38 s each on 4 vCPUs (AMD EPYC).", "r²SCAN+rVV10 relaxation in a fixed cell, 6 runs (24 atoms, 6 k-points, cell with vacuum): from 20 s (5 steps) to 27 s (6 steps) on 16 vCPUs (AMD EPYC), summing to 2.4 min.", "r²SCAN+rVV10 single point with band energies, 2 runs (24 atoms, 6 k-points, cell with vacuum): 21 s (bands at 12 k-points) and 52 s (bands at 32 k-points) on 16 vCPUs (AMD EPYC).", "HSE06 single point with band energies, 2 runs (24 atoms, bands at 1 k-point): 34 s (3×3×3 k-mesh) and 36 s (4 k-points, cell with vacuum) on 32 vCPUs.", "Together these used 2.3 vCPU-hours."]}}